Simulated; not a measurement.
{"formula": "BaIrIn3", "space_group": "Pnma", "property": "relaxed structure and formation energy", "method": {"name": "r²SCAN", "program": "dft", "known_error": "On alloys and other crystals with few anions or none in our tests, it missed measured formation enthalpies by 0.05 eV per atom and volumes by 1.5% on average. Its competing phases and elements may have used any of our builds. Put on one zero, their energies agreed within 0.13 meV per atom in nine of ten, but about one magnetic run in fifty ended in another state."}, "notes": ["A learned potential took the relaxation's first steps, and DFT finished it. No distortion of lower symmetry was looked for, except any that an order of spins or orbitals brings, so the crystal may be unstable against one.", "The values with spin–orbit coupling rest on a further run, with no atom moved. All the others leave it out.", "The hull is built from a list of measured and predicted phases of these elements, in the same method. Most of those were relaxed by a learned potential and then loosely by DFT, which in a few left the potential's cell as it was.", "In our tests the cohesive energies of 22 transition metals missed by 0.4 eV per atom on average, and a compound carries its elements' errors in proportion.", "The states at the Fermi level are averaged over about 0.1 eV.", "A label such as In1 counts that element's sites, in the structure's order.", "The formation energy is relative to bcc Ba, fcc Ir and tetragonal In.", "Our list of phases has no other structure of this formula, so none was compared."], "values": {"formation_energy_eV_per_atom": -0.471, "energy_above_hull_meV_per_atom": 23, "cohesive_energy_eV_per_atom": 3.74, "band_gap_eV": 0.0, "states_at_fermi_level_per_eV_per_atom": 0.54, "unenhanced_sommerfeld_coefficient_mJ_per_K2_per_mol_of_atoms": 1.26, "density_g_per_cm3": 8.63, "volume_Å3_per_atom": 25.94, "magnetic_order": "none", "formation_energy_with_spin_orbit_eV_per_atom": -0.468, "band_gap_with_spin_orbit_eV": 0.0, "states_at_fermi_level_with_spin_orbit_per_eV_per_atom": 0.54, "dimensions_of_bonding": 3, "is_polar": false, "nearest_neighbours_Å": {"Ir–In": 2.65, "Ba–In": 3.46}, "neighbours": {"Ba": "11 In at 3.46 to 4.03 Å, 2 Ir at 3.49 Å and 2 Ba at 4.10 Å", "Ir": "7 In at 2.65 to 2.86 Å and 2 Ba at 3.49 Å", "In1": "3 Ir (1 at 2.76 and 2 at 2.86 Å), 6 In at 3.03 to 3.38 Å and 3 Ba (2 at 3.46 and 1 at 3.56 Å) [distorted cuboctahedron]", "In2": "2 Ir at 2.84 Å, 6 In at 3.03 to 3.33 Å and 4 Ba (2 at 3.57, 1 at 3.79 and 1 at 4.03 Å)", "In3": "2 Ir at 2.65 and 2.68 Å (165° apart), 6 In (2 at 3.25, 2 at 3.33 and 2 at 3.38 Å) and 4 Ba (2 at 3.65, 1 at 3.79 and 1 at 3.94 Å) [distorted cuboctahedron]"}, "lowest_mixture_of_other_formulas": [{"formula": "BaIr2In5", "space_group": "Immm", "share_of_atoms": 0.533, "formation_energy_eV_per_atom": -0.428, "structure_is_from": "Alexandria"}, {"formula": "BaIrIn2", "space_group": "Cmcm", "share_of_atoms": 0.267, "formation_energy_eV_per_atom": -0.503, "structure_is_from": "the Materials Project"}, {"formula": "BaIn2", "space_group": "Imma", "share_of_atoms": 0.2, "formation_energy_eV_per_atom": -0.655, "structure_is_from": "the Materials Project"}], "energy_above_that_mixture_meV_per_atom": 23}, "structure": {"cell": {"a": 9.214, "b": 4.601, "c": 12.235}, "sites": [["Ba", "4c", 0.184, 0.25, 0.0011], ["Ir", "4c", 0.1067, 0.25, 0.3562], ["In", "4c", 0.0557, 0.25, 0.5785], ["In", "4c", 0.3616, 0.25, 0.7217], ["In", "4c", 0.3768, 0.25, 0.2743]], "relaxed_in": "r²SCAN", "before_relaxation": {"source": "a calculated one from the Alexandria database", "space_group": "Pnma", "cell": {"a": 9.292, "b": 4.648, "c": 12.284}, "sites": [["Ba", "4c", 0.1855, 0.25, 0.0013], ["Ir", "4c", 0.1066, 0.25, 0.3559], ["In", "4c", 0.0559, 0.25, 0.5796], ["In", "4c", 0.3595, 0.25, 0.7209], ["In", "4c", 0.3787, 0.25, 0.2773]]}}, "notes_on_the_results": {"notes": ["The relaxed crystal is itself among the listed phases, one from Alexandria.", "No lower state came from starting with parallel or opposed spins."]}, "run_times": {"relaxation_and_ground_state": ["The learned potential PET-MAD, first guess at the structure, which DFT may not use (20 atoms): 15 s on 4 vCPUs (AMD EPYC).", "r²SCAN single point, 2 runs (20 atoms): 26 s (72 k-points, light settings) and 34 s (16 k-points, spin-polarised) on 4 vCPUs.", "r²SCAN single point, 8 runs: from 15 s (20 atoms, 168 k-points) to 41 s (40 atoms, 36 k-points, spin-polarised, light settings) on 16 vCPUs, summing to 3.2 min.", "r²SCAN relaxation (20 atoms, 72 k-points, 5 steps): 22 s on 16 vCPUs (AMD EPYC).", "r²SCAN single point with band energies (20 atoms, 108 k-points, bands at 102 k-points): 35 s on 16 vCPUs (AMD EPYC).", "r²SCAN single point with density of states (20 atoms, 48 k-points, 384-point k-mesh for the density of states): 27 s on 16 vCPUs (AMD EPYC).", "r²SCAN+SOC single point with density of states (20 atoms, 48 k-points, 384-point k-mesh for the density of states): 84 s on 16 vCPUs (AMD EPYC).", "Together these used 1.7 vCPU-hours."]}}